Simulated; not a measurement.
{"formula": "KHCO3", "space_group": "P2_1/c", "property": "electronic permittivity and Born charges", "method": {"name": "HSE06 perturbation theory, with the ions held, on the structure from r²SCAN+rVV10", "program": "dft", "known_error": "In our tests of HSE06 on 19 crystals without moments, the electronic permittivity was typically 2% from the measured one, and at worst 35% too low, but no tested crystal was molecular or hydrogen-bonded."}, "notes": ["The indices and the reflectance, at normal incidence, hold well below the gap and above the vibrations, and the polarisability is by Clausius and Mossotti's relation. A single permittivity is a mean over directions, and the single index and the reflectance follow from the mean electronic permittivity. The principal indices are listed lowest first, and the birefringence is their spread.", "Tensors have x along a and y in the plane of a and b, and a Born tensor is that of the atom at its site's listed position, with a row for each direction of the field. An element's sites are numbered in the structure's order.", "The structure's stability wasn't tested in HSE06.", "The remaining notes are on the crystal's structure and ground state.", "The gap in r²SCAN+rVV10 is typically 20 to 30% too narrow, by our tests."], "structure": {"cell": {"a": 3.62, "b": 5.572, "c": 14.984, "beta": 105.48}, "sites": [["K", "4e", 0.0364, 0.0363, 0.166], ["H", "4e", 0.4818, 0.6948, 0.014], ["C", "4e", 0.3761, 0.5266, 0.1182], ["O", "4e", 0.2816, 0.5473, 0.1923], ["O", "4e", 0.4213, 0.7328, 0.0748], ["O", "4e", 0.4321, 0.1703, 0.5816]], "relaxed_in": "r²SCAN+rVV10", "starting_structure": "a measured one, of the deuterated compound, from the Crystallography Open Database"}, "values": {"electronic_permittivity": 2.2, "refractive_index": 1.48, "principal_refractive_indices": [1.384, 1.486, 1.571], "birefringence": 0.187, "reflectance_below_the_gap": 0.038, "electronic_polarisability_Å3_per_formula_unit": 4.96, "electronic_permittivity_tensor": [[2.07, 0, -0.25], [0, 2.21, 0], [-0.25, 0, 2.31]], "born_charges_e": [{"site": "K", "mean": 1.21, "tensor": [[1.19, -0.01, -0.04], [-0.01, 1.29, -0.05], [-0.03, 0, 1.15]]}, {"site": "H", "mean": 0.79, "tensor": [[0.64, -0.09, -0.55], [-0.06, 0.27, 0.12], [-0.55, 0.17, 1.46]]}, {"site": "C", "mean": 2.01, "tensor": [[1.23, -0.13, -1.19], [-0.12, 2.44, 0.08], [-1.19, 0.12, 2.37]]}, {"site": "O1", "mean": -1.37, "tensor": [[-1.2, 0.08, 0.72], [0.11, -0.97, -0.16], [0.68, -0.12, -1.93]]}, {"site": "O2", "mean": -1.25, "tensor": [[-0.87, -0.21, 0.54], [-0.22, -1.36, 0.31], [0.55, 0.34, -1.52]]}, {"site": "O3", "mean": -1.4, "tensor": [[-1.0, -0.35, 0.52], [-0.3, -1.66, 0.33], [0.54, 0.51, -1.54]]}]}, "measured": ["The measured refractive index is 1.482, for light polarised along b (quoted by Fleischer et al., U.S. Geological Survey Bulletin 1627, 1984). In this crystal's measurements, a, b and c should be those of about 3.71, 5.63 and 15.14 Å. They haven't been renamed to suit the calculated cell, which may name its axes otherwise, as may the papers.", "An index that is measured with visible or near-infrared light lies above its long-wavelength limit, and the more so the nearer the light is to the gap.", "Measured: refractive index 1.482 (monoclinic, at 589 nm)."], "ground_state": {"method": "r²SCAN+rVV10", "program": "dft", "energy_above_hull_meV_per_atom": 0, "magnetic_order": "none"}, "notes_on_the_results": {"notes": ["Light that passes straight through the layers has indices of 1.429 and 1.486, which differ by 0.057.", "The remaining notes are on the crystal's structure and ground state.", "Its volume ends 5% smaller than in the measured structure from which it began. The calculation leaves out thermal and zero-point expansion."]}, "run_times": {"this_property": ["HSE06 single point (24 atoms, 12 k-points): 10 s on 16 vCPUs (AMD EPYC).", "HSE06 DFPT permittivity and Born charges with their ground state (24 atoms, 12 k-points, further k-points of its own for the field's response): 48 s on 16 vCPUs (AMD EPYC).", "Together these used 15 vCPU-minutes."]}}